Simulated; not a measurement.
{"formula": "BaAl2O4", "space_group": "Ama2", "property": "spin–orbit splittings at the band edges", "method": {"name": "r²SCAN with spin–orbit coupling", "program": "dft", "known_error": "In our tests on 11 semiconductors with no atom heavier than tellurium, r²SCAN's split-off energies were typically 5% under the measured ones (in Carrier and Wei, arXiv:cond-mat/0403409), while its gaps are usually too narrow, and its spin splittings have had only one test against measurement (Sakano et al., arXiv:1205.3005)."}, "notes": ["The bands, and so the gap, were made self-consistent with spin–orbit coupling, with no atom moved.", "The remaining notes are on the crystal's structure and ground state.", "The gap in r²SCAN is typically 20 to 30% too narrow, by our tests."], "values": {"r²SCAN_gap_without_the_coupling_eV": 4.54, "r²SCAN_gap_with_the_coupling_eV": 4.54, "valence_top_at": "Γ", "conduction_bottom_at": "Γ", "valence_spin_splitting_meV": 0, "valence_spin_splitting_coefficient_α_eV_Å": "under 0.05", "conduction_spin_splitting_meV": 0, "conduction_spin_splitting_coefficient_α_eV_Å": "under 0.05"}, "measured": ["Measured on BaAl2O4 (P63): optical gap 6.5 eV (roughly, at 10 K, by ultraviolet excitation spectroscopy, on a powder)."], "structure": {"cell": {"a": 8.808, "b": 9.124, "c": 5.172}, "sites": [["Ba", "4b", 0.25, 0.003, 0], ["Al", "8c", 0.0546, 0.3303, 0.0111], ["O", "4a", 0, 0, 0.6385], ["O", "4b", 0.25, 0.3181, 0.066], ["O", "8c", 0.0252, 0.3191, 0.6759]], "relaxed_in": "r²SCAN", "starting_structure": "a calculated one from the Open Quantum Materials Database"}, "ground_state": {"method": "r²SCAN", "program": "dft", "energy_above_hull_meV_per_atom": 0, "magnetic_order": "none"}, "notes_on_the_results": {"notes": ["Without the coupling, neither edge is a threefold level that lies clear of the other bands, so no split-off energy is given.", "Spins at the valence edge: the band's two branches lie within 1 meV of each other. Near Γ they have no splitting that is linear in k, or one with a coefficient under 0.05 eV Å.", "Spins at the conduction edge: the band's two branches lie within 1 meV of each other. Near Γ they have no splitting that is linear in k, or one with a coefficient under 0.05 eV Å."]}, "run_times": {"this_property": ["r²SCAN+SOC single point with band energies (14 atoms, 48 k-points, with a search for the band edges over many further k-points): 32 s on 16 vCPUs (AMD EPYC)."]}}